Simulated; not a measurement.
{"formula": "LaPd6Si4", "space_group": "P-6m2", "property": "orbital make-up of the electronic states", "method": {"name": "r²SCAN, with Löwdin's projections of the states", "program": "our DFT code", "known_error": "In our tests on 61 crystals, our DFT code and VASP agreed within 0.05 eV on a centre and 1 point on a share nine times in ten, but another choice of orbitals often changes a share by 10 to 60% of itself, and typically moves a centre by 0.1 eV, or by 0.3 for an early metal's d and 0.7 for a metal's p."}, "notes": ["Our DFT code projects the states on free atoms' orbitals, made orthogonal by Löwdin's method, and our own script averages over energy, so counts and shares are approximate.", "A shell's centre is the mean energy of the middle 80% of its filled states, over all its element's atoms, and its marks are the means around their 10% and 90% points. Its count includes its share of the bonds, so a formally empty shell has one too.", "Energies are from the Fermi level, and states are counted down to −12 eV, or −17 for La 5d and Si 3p. A shell may have gaps between its marks, so its centre is a mean and needn't be a level. Weight in a distant band can pull a mark far out, and the centre too.", "Densities of states are of both spins, and are converged to about 5%, except beside narrow peaks and in dips. Those at the Fermi level are averaged over about 0.1 eV, so beside a steep edge they take in its tail.", "The rest of the states lies in shells that aren't named, such as most elements' outer s, or in no orbital, as between the atoms. Most metals' empty p shells aren't projected on, so their neighbours' counts and shares take in part of that weight.", "The d shell of La is wide enough to take in part of the neighbours' states, so its weight in the filled states and at the Fermi level can be too high.", "The f shell of La is empty in the free atom, so its count is mixed in from other states, and its weight in the filled states and at the Fermi level depends much on the projection."], "values": {"filled_shells": {"La 5d": {"electrons_per_atom": 2.3, "centre_eV": -2.99, "lower_mark_eV": -7.7, "upper_mark_eV": -0.4}, "La 4f": {"electrons_per_atom": 0.2, "centre_eV": -2.57, "lower_mark_eV": -5.8, "upper_mark_eV": -0.3}, "Pd 4d": {"electrons_per_atom": 9.2, "centre_eV": -4.04, "lower_mark_eV": -6.0, "upper_mark_eV": -2.3}, "Si 3p": {"electrons_per_atom": 2.8, "centre_eV": -4.22, "lower_mark_eV": -7.1, "upper_mark_eV": -0.8}}, "states_at_the_fermi_level_per_eV_per_atom": 0.4, "mean_states_per_eV_per_atom_in_ranges_from_the_fermi_level": {"−1.5 to 0 eV": 0.38, "−0.3 to 0 eV": 0.37, "0 to 0.3 eV": 0.5, "0 to 1.5 eV": 0.36}, "shares_at_the_fermi_level_percent": {"Pd 4d": 34, "Si 3p": 34, "La 5d": 16, "La 4f": 1, "the rest": 14}, "states_at_the_fermi_level_per_eV_per_atom_of_its_element": {"La 5d": 0.71, "La 4f": 0.063, "Pd 4d": 0.25, "Si 3p": 0.37}}, "structure": {"cell": {"a": 7.074, "c": 4}, "sites": [["La", "1a", 0, 0, 0], ["Pd", "3j", 0.5335, 0.4665, 0], ["Pd", "3k", 0.2001, 0.7999, 0.5], ["Si", "1c", "1/3", "2/3", 0], ["Si", "3k", 0.7993, 0.2007, 0.5]], "relaxed_in": "r²SCAN", "starting_structure": "a calculated one from the Alexandria database"}, "ground_state": {"method": "r²SCAN", "program": "our DFT code", "energy_above_hull_meV_per_atom": 19, "magnetic_order": "none"}, "notes_on_the_results": {"notes": ["Within 1.5 eV of the Fermi level the density of states, per eV and atom and averaged over about 0.1 eV, is highest (0.52) at +0.25 eV. Within 1.5 eV of the Fermi level it is lowest (0.21) at +1.00 eV."]}, "run_times": {"this_property": ["Our DFT code, r²SCAN single point with density of states (11 atoms, 324 k-points, 1,936-point k-mesh for the density of states): 27 s on 16 vCPUs (AMD EPYC)."]}}